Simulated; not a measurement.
{"formula": "TiNbC2", "space_group": "R-3m", "property": "plasma frequency and Fermi velocity", "method": {"name": "r²SCAN", "program": "The DFT code and BoltzTraP2 26.3.1", "known_error": "In our tests on 28 metals, its plasma frequencies missed the measured ones by 13% in the median and were mostly too high, most of all in the magnets Fe and FeSn, at 1.7 and 2.6 times the measured."}, "notes": ["BoltzTraP2 interpolated the bands from 512 irreducible k-points. The sums over the Fermi surface are at 300 K, without spin–orbit coupling. The plasma frequency is Drude's, unscreened. All electrons are taken to have one mean free path λ, which isn't calculated. Correlations that make electrons heavier are left out."], "caution": "The crystal's structure or ground state is in some doubt; see the notes after the results.", "values": {"plasma_frequency_eV": 5.88, "rms_fermi_velocity_1e5_m_per_s": 6.84, "resistivity_times_mean_free_path_1e-16_ohm_m2": 10.1, "lowest_plasma_frequency_eV": 5.8, "highest_plasma_frequency_eV": 6.03, "resistivity_times_mean_free_path_along_best_axis_1e-16_ohm_m2": 9.54, "resistivity_times_mean_free_path_along_worst_axis_1e-16_ohm_m2": 10.3}, "structure": {"cell": {"a": 3.12, "c": 15.244}, "sites": [["Ti", "3a", 0, 0, 0], ["Nb", "3b", 0, 0, 0.5], ["C", "6c", 0, 0, 0.2518]], "relaxed_in": "r²SCAN", "starting_structure": "a calculated one from the Materials Project"}, "ground_state": {"method": "r²SCAN", "program": "dft", "energy_above_hull_meV_per_atom": 7, "magnetic_order": "none"}, "notes_on_the_results": {"notes": ["The plasma frequency is 5.80 eV in the ab plane and 6.03 along c, with a root mean square of 5.88.", "The resistivity times λ is 10.3 × 10⁻¹⁶ Ω m² in the ab plane and 9.54 along c, with a harmonic mean of 10.1.", "The remaining notes are on the crystal's structure and ground state.", "The crystal lies 7 meV per atom above another structure of this formula, one from our own calculations in space group I4_1/amd."]}, "run_times": {"this_property": ["r²SCAN single point with band energies, 3 runs (4 atoms, 1,323 k-points): from 6 s (bands at 169 k-points) to 9 s (bands at 512 k-points) on 4 vCPUs (AMD EPYC), summing to 23 s.", "BoltzTraP2, band interpolation and Boltzmann transport, 2 runs (4 atoms, 6 bands): 12 s (169 irreducible k-points) and 12 s (512 irreducible k-points) on 4 vCPUs (Intel Xeon).", "Together these used 3.1 vCPU-minutes."]}}